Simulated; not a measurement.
{"formula": "KReO4", "space_group": "I4_1/a", "property": "infrared spectrum", "method": {"name": "r²SCAN, from the harmonic vibrations at Γ and the Born charges", "program": "dft", "known_error": "In our tests of r²SCAN on 200 measured infrared and Raman lines of 41 crystals, half of the frequencies were within 1.6% and nine in ten within 7%, soft ones worst, but no intensity was compared with a measurement."}, "notes": ["By symmetry, the optical modes are 3Ag + 5Bg + 5Eg, seen in Raman spectra alone; 4Au + 4Eu, seen in infrared spectra alone; and 3Bu, seen in neither.", "Only a few kinds of bond are examined in naming a mode's motion, so it may also stretch others.", "The lines are at their harmonic, transverse frequencies. Stability away from Γ wasn't calculated. Intensities are areas, averaged over directions and for a mole of the formula as it's written. A relative one has the largest as 100, and is null where symmetry forbids the line. Brackets give the direction of the field that is absorbed. Only the main shares of the kinetic energy are given.", "The values leave out spin–orbit coupling.", "The remaining notes are on the crystal's structure and ground state.", "The gap in r²SCAN is typically 20 to 30% too narrow, by our tests."], "values": {"infrared_active_lines": 8, "strongest_line_cm-1": 923, "its_intensity_km_per_mol": 949, "total_intensity_km_per_mol": 1840, "highest_polar_longitudinal_frequency_cm-1": 972, "lines": [{"frequency_cm-1": 57, "symmetry": "Bg", "relative_intensity": null, "raman_active": true, "kinetic_energy": "Re 75%, O 19%", "motion": "shifts ReO₄ groups"}, {"frequency_cm-1": 73, "symmetry": "Eg", "relative_intensity": null, "raman_active": true, "kinetic_energy": "Re 75%, O 23%", "motion": "shifts ReO₄ groups"}, {"frequency_cm-1": 92, "symmetry": "Eu (⊥ c)", "relative_intensity": 3, "raman_active": false, "kinetic_energy": "O 91%", "motion": "turns ReO₄ groups"}, {"frequency_cm-1": 113, "symmetry": "Eg", "relative_intensity": null, "raman_active": true, "kinetic_energy": "K 84%"}, {"frequency_cm-1": 125, "symmetry": "Eu (⊥ c)", "relative_intensity": 10, "raman_active": false, "kinetic_energy": "K 78%"}, {"frequency_cm-1": 130, "symmetry": "Au (∥ c)", "relative_intensity": 4, "raman_active": false, "kinetic_energy": "K 86%"}, {"frequency_cm-1": 135, "symmetry": "Ag", "relative_intensity": null, "raman_active": true, "kinetic_energy": "O 100%", "motion": "turns ReO₄ groups"}, {"frequency_cm-1": 145, "symmetry": "Bg", "relative_intensity": null, "raman_active": true, "kinetic_energy": "K 94%"}, {"frequency_cm-1": 160, "symmetry": "Eg", "relative_intensity": null, "raman_active": true, "kinetic_energy": "O 85%", "motion": "turns ReO₄ groups"}, {"frequency_cm-1": 162, "symmetry": "Bu", "relative_intensity": null, "raman_active": false, "kinetic_energy": "O 100%", "motion": "turns ReO₄ groups"}, {"frequency_cm-1": 300, "symmetry": "Au (∥ c)", "relative_intensity": 7, "raman_active": false, "kinetic_energy": "O 88%", "motion": "bends ReO₄ groups"}, {"frequency_cm-1": 316, "symmetry": "Eu (⊥ c)", "relative_intensity": 9, "raman_active": false, "kinetic_energy": "O 87%", "motion": "bends ReO₄ groups"}, {"frequency_cm-1": 332, "symmetry": "Bg", "relative_intensity": null, "raman_active": true, "kinetic_energy": "O 95%", "motion": "bends ReO₄ groups"}, {"frequency_cm-1": 343, "symmetry": "Ag", "relative_intensity": null, "raman_active": true, "kinetic_energy": "O 100%", "motion": "bends ReO₄ groups"}, {"frequency_cm-1": 358, "symmetry": "Eg", "relative_intensity": null, "raman_active": true, "kinetic_energy": "O 91%", "motion": "bends ReO₄ groups"}, {"frequency_cm-1": 361, "symmetry": "Bg", "relative_intensity": null, "raman_active": true, "kinetic_energy": "O 97%", "motion": "bends ReO₄ groups"}, {"frequency_cm-1": 364, "symmetry": "Bu", "relative_intensity": null, "raman_active": false, "kinetic_energy": "O 100%", "motion": "bends ReO₄ groups"}, {"frequency_cm-1": 371, "symmetry": "Au (∥ c)", "relative_intensity": 0, "raman_active": false, "kinetic_energy": "O 98%", "motion": "bends ReO₄ groups"}, {"frequency_cm-1": 911, "symmetry": "Au (∥ c)", "relative_intensity": 60, "raman_active": false, "kinetic_energy": "O 89%", "motion": "stretches Re–O antisymmetrically"}, {"frequency_cm-1": 912, "symmetry": "Eg", "relative_intensity": null, "raman_active": true, "kinetic_energy": "O 88%", "motion": "stretches Re–O antisymmetrically"}, {"frequency_cm-1": 923, "symmetry": "Eu (⊥ c)", "relative_intensity": 100, "raman_active": false, "kinetic_energy": "O 88%", "motion": "stretches Re–O antisymmetrically"}, {"frequency_cm-1": 939, "symmetry": "Bg", "relative_intensity": null, "raman_active": true, "kinetic_energy": "O 88%", "motion": "stretches Re–O antisymmetrically"}, {"frequency_cm-1": 996, "symmetry": "Ag", "relative_intensity": null, "raman_active": true, "kinetic_energy": "O 100%", "motion": "stretches Re–O symmetrically"}, {"frequency_cm-1": 998, "symmetry": "Bu", "relative_intensity": null, "raman_active": false, "kinetic_energy": "O 100%", "motion": "stretches Re–O symmetrically"}]}, "structure": {"origin_choice": 2, "cell": {"a": 5.699, "c": 12.495}, "sites": [["K", "4a", 0, 0.25, 0.125], ["Re", "4b", 0, 0.25, 0.625], ["O", "16f", 0.1244, 0.0336, 0.7039]], "relaxed_in": "r²SCAN", "starting_structure": "a measured one from the Crystallography Open Database"}, "ground_state": {"method": "r²SCAN", "program": "dft", "energy_above_hull_meV_per_atom": 0, "magnetic_order": "none"}, "notes_on_the_results": {"notes": ["The Born charges, as means over directions and each element's atoms, are 1.35 for K, 3.43 for Re and −1.20 for O. A line's dipole needn't follow from the mean Born charges, since their principal values run from −2.33 to −0.59 for O.", "The remaining notes are on the crystal's structure and ground state.", "An estimate puts this formula's other structure higher. It rests on a stored DFT result in the DFT code's r²SCAN+rVV10, shifted by a fit to the scale of the DFT code's r²SCAN. Only the shift depends on a structure that a learned potential relaxed."]}, "run_times": {"this_property": ["r²SCAN DFPT Γ-point phonons, permittivity and Born charges with their ground state (12 atoms, 4×4×4 k-mesh, further k-points of its own for the field's response): 17 s on 16 vCPUs (AMD EPYC)."]}}